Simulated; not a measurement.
{"formula": "BS2", "space_group": "P2_1/c", "property": "point defect", "of": {"defect": "As on S's site", "site": ["S", "4e", 0.3886, 0.7393, 0.7845]}, "method": {"name": "DD-RSH-CAM supercell at one k-point, with the atoms held where r²SCAN+rVV10 left them after a search in PBEsol, and corrected for its size", "program": "VASP 6.6.1, with our DFT code for the band gap and the permittivities, and pydefect 0.10.1 for the correction", "known_error": "Four deep acceptors' levels were 0.4 to 1.2 eV deeper than measured."}, "notes": ["Charges from +1 to −1 were calculated, in a supercell of 72 atoms whose images lie 10.5 Å apart. There, at one mean-value k-point, away from Γ, VASP relaxed twelve defect structures with PBEsol, and then, with r²SCAN+rVV10, the best at each charge that the defect held. A relaxation stops, often at its first step in the second functional, once it is predicted to gain under 4 meV more in the first or 8 meV in the second, and that gain is counted. One that runs out of steps may have up to 50 meV left. The size correction (after Kumagai and Oba) uses a static permittivity of 2.9 to 6.7 by axis. Of three sites it is on the one that is lowest at a charge of −1, by 0.82 and 0.83 eV in PBEsol. Its other charges were started only there, and on another site its levels may differ. Of the four sites that S has, only three were calculated.", "Only the nearest neighbours are listed, so longer bonds may be left out.", "The remaining notes are on the crystal's structure and ground state.", "The gap in r²SCAN+rVV10 is typically 20 to 30% too narrow, by our tests."], "values": {"host_band_gap_eV": 4.16, "stable_charges": [1, 0, -1], "transition_levels": [{"charges": "+1/0", "above_valence_band_eV": 0.98, "below_conduction_band_eV": 3.18}, {"charges": "0/-1", "above_valence_band_eV": 2.77, "below_conduction_band_eV": 1.39}]}, "structure": {"cell": {"a": 6.806, "b": 10.544, "c": 7.683, "beta": 117.68}, "sites": [["B", "4e", 0.02, 0.1344, 0.2516], ["B", "4e", 0.1728, 0.6334, 0.7655], ["S", "4e", 0.0832, 0.1977, 0.759], ["S", "4e", 0.2451, 0.5857, 0.2753], ["S", "4e", 0.245, 0.0329, 0.2728], ["S", "4e", 0.3886, 0.7393, 0.7845]], "relaxed_in": "r²SCAN+rVV10", "starting_structure": "a calculated one from the Materials Cloud three-dimensional crystals database, as copied in the data set Massive Atomic Diversity"}, "ground_state": {"method": "r²SCAN+rVV10", "program": "our DFT code", "energy_above_hull_meV_per_atom": 0, "magnetic_order": "none"}, "notes_on_the_results": {"notes": ["VASP then ran DD-RSH-CAM on three of the defect's structures and on the perfect cell, with the atoms held. Those are the states that were stable in r²SCAN or might become so, and the hybrid hasn't tested any other charge. The valence-band top is the perfect cell's highest level, moved by r²SCAN's step from its k-point to the true top, and the gap of 4.2 eV is DD-RSH-CAM's by our DFT code. DD-RSH-CAM's share of exact exchange falls from 100% at short range to 23% at long range, which is the inverse of the crystal's electronic permittivity, and is half way between at 0.4 Å.", "As the Fermi level rises through the gap, the defect's charge goes from +1 to 0, then −1. (+1/0) lies 0.98 eV above the valence-band top and 3.18 eV below the conduction-band bottom. (0/−1) lies 2.77 eV above the valence-band top and 1.39 eV below the conduction-band bottom.", "Counting from the valence-band top, the study from r²SCAN+rVV10's energies, in HSE06's gap of 3.3 eV, has (+1/0) at 0.53 eV; (0/−1) at 2.14 eV. That puts (+1/0) 2.74 eV and (0/−1) 1.13 eV below HSE06's conduction-band bottom.", "At a charge of −1, it has 1 B at 1.93 Å and 1 S at 2.25 Å, where S had 1 B at 1.80 Å and 1 S at 2.07 Å. At a charge of 0, with one unpaired electron and 69% of the atoms' spin on one As, it has 1 B at 2.00 Å and 1 S at 2.21 Å, where S had 1 B at 1.80 Å and 1 S at 2.07 Å. At a charge of +1, it has 1 B at 2.06 Å and 1 S at 2.19 Å, where S had 1 B at 1.80 Å and 1 S at 2.07 Å, and lies 0.3 Å off the site, and one S atom has moved 1.3 Å towards the defect's site."]}, "run_times": {"this_property": ["Our DFT code, r²SCAN DFPT permittivity and Born charges with their ground state (24 atoms, 32 k-points, further k-points of its own for the field's response): 18 s on 16 vCPUs (AMD EPYC).", "Our DFT code, RPA@r²SCAN dielectric matrix at one q-point with its ground state (24 atoms, 2 k-points, 2,037 empty bands, 150 eV screening cutoff): 82 s on 16 vCPUs (AMD EPYC).", "Our DFT code, DD-RSH-CAM single point (24 atoms, 24 k-points): 71 s on 32 vCPUs (AMD EPYC).", "Our DFT code, DD-RSH-CAM's screened stand-in single point with band energies (24 atoms, 24 k-points, bands at 3 k-points): 2.1 min on 32 vCPUs (AMD EPYC).", "Our DFT code, r²SCAN single point (24 atoms, 24 k-points): 14 s on 4 vCPUs (AMD EPYC).", "Our DFT code, r²SCAN single point (24 atoms, 90 k-points): 12 s on 16 vCPUs (AMD EPYC).", "Our DFT code, r²SCAN single point with band energies, 3 runs (24 atoms, 24 k-points): from 9 s (bands at 43 k-points) to 16 s (bands at 73 k-points) on 16 vCPUs (AMD EPYC), summing to 35 s.", "Our DFT code, HSE06 single point with band energies (24 atoms, 24 k-points, bands at 3 k-points): 82 s on 32 vCPUs (AMD EPYC).", "Our DFT code, r²SCAN single point with band energies (24 atoms, 48 k-points, bands at 4 k-points): 9 s on 16 vCPUs (AMD EPYC).", "Our DFT code, r²SCAN DFPT Γ-point phonons, permittivity and Born charges with their ground state (24 atoms, 32 k-points, further k-points of its own for the field's response): 64 s on 16 vCPUs (AMD EPYC).", "pydefect, finite-size charge corrections, 13 runs: 2 to 4 s each on 4 vCPUs (AMD EPYC), summing to 35 s.", "Its runs, timed or not, include those on the perfect crystal, and the semilocal search for the defect's structures."]}}